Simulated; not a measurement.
{"formula": "YbIn3", "space_group": "Pm-3m", "property": "relaxed structure and ground state", "method": {"name": "revPBE+D3", "program": "dft", "in_general": "The crystal is relaxed with density functional theory in a plane-wave PAW code, using revPBE+D3, with spin. That is revPBE, a GGA functional, with the D3(BJ) correction for dispersion forces. DFT starts from a learned potential's guess (PET-MAD or PET-OMat) where that lies near the starting structure, and from the starting structure too where the guess goes far. A few collinear magnetic orders are tried wherever a moment survives, and the relaxation keeps the starting symmetry unless such an order lowers it. All this is at 0 K, for perfectly ordered crystals, without zero-point energy, spin–orbit coupling or a Hubbard U."}, "notes": ["Yb's 4f electrons are in the valence. Functionals often place such levels poorly, and we haven't tested revPBE+D3 on them."], "structure": {"cell": {"a": 4.563}, "sites": [["Yb", "1a", 0, 0, 0], ["In", "3c", 0, 0.5, 0.5]], "relaxed_in": "revPBE+D3", "starting_structure": "a measured one from the Crystallography Open Database", "before_relaxation": {"space_group": "Pm-3m", "cell": {"a": 4.611}, "sites": [["Yb", "1a", 0, 0, 0], ["In", "3c", 0, 0.5, 0.5]]}}, "values": {"volume_Å3_per_atom": 23.75, "density_g_per_cm3": 9.04, "formation_energy_eV_per_atom": -0.429, "band_gap_eV": 0.0, "magnetic_order": "none"}, "measured": ["Measured at an unlisted temperature: a = 4.611 Å (Buschow et al., Journal of Chemical Physics 50, 137, 1969; COD 1537967). The relaxed volume is 3.1% smaller."], "notes_on_the_results": {"notes": ["Relaxed YbIn₃: space group Pm-3m, 4 atoms in the primitive cell, 23.75 Å³ per atom, 9.04 g/cm³", "Neighbours: Yb has 12 In at 3.23 Å [cuboctahedron]. In has 4 Yb at 3.23 Å and 8 In at 3.23 Å [cuboctahedron].", "Formation energy: −0.429 eV per atom, from fcc Yb (space group Fm-3m) and fcc In (space group Fm-3m, not its usual form).", "Magnetism: no moments. No lower state came from starting with parallel or opposed spins.", "Band gap (revPBE+D3): none, so it is a metal. The density of states at the Fermi level, averaged over about 0.1 eV, is 0.42 per eV per atom."]}, "run_times": {"this_calculation": ["revPBE+D3 single point, 8 runs: from 1 s (4 atoms, 500 k-points, light settings) to 19 s (8 atoms, 250 k-points, spin-polarised, light settings) on 4 vCPUs (AMD EPYC), summing to 49 s.", "revPBE+D3 relaxation, 2 runs (4 atoms, 4 steps): 5 s (500 k-points) and 16 s (2,916 k-points) on 4 vCPUs (AMD EPYC).", "revPBE+D3 single point with band energies (4 atoms, 500 k-points, bands at 91 k-points): 6 s on 4 vCPUs (Intel Xeon).", "s-dftd3, D3 dispersion energies at several volumes (4 atoms): 1 s on 4 vCPUs (Intel Xeon).", "Together these used 5.1 vCPU-minutes."]}}